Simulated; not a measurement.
{"formula": "Mg2Au2Sn", "space_group": "P4/mbm", "property": "Bader charges", "method": {"name": "r²SCAN, with Bader's analysis of the density", "program": "our DFT code", "known_error": "In our tests on over 100 crystals, our DFT code's and VASP's mean charges of an element differed by 0.01 e in the median, and by about 0.3 e at most, in perchlorates, where our DFT code's match a calculation with all the electrons."}, "notes": ["A Bader charge is not an oxidation state: in a salt it's usually smaller, and in an alloy it also counts how the atoms share the space.", "Our own script averages the atoms' charges, and gives any maximum of the density on a bond between two like atoms of a non-metal or metalloid to those atoms.", "Electrons between the atoms, as in an electride, count as an atom's unless the density has a maximum there.", "The values leave out spin–orbit coupling."], "values": {"mean_charges_e": {"Mg": 1.62, "Au": -1.58, "Sn": -0.08}, "mean_basin_volumes_Å3": {"Mg": 6.0, "Au": 29.5, "Sn": 26.6}}, "structure": {"cell": {"a": 7.747, "c": 3.249}, "sites": [["Mg", "4g", 0.1594, 0.6594, 0], ["Au", "4h", 0.3641, 0.8641, 0.5], ["Sn", "2b", 0, 0, 0.5]], "relaxed_in": "r²SCAN", "starting_structure": "a calculated one from the Alexandria database"}, "ground_state": {"method": "r²SCAN", "program": "our DFT code", "energy_above_hull_meV_per_atom": 90, "magnetic_order": "none"}, "run_times": {"this_property": ["Our DFT code, r²SCAN single point with Bader charges (10 atoms, 450 k-points): 29 s on 4 vCPUs (Intel Xeon)."]}}